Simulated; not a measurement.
{"formula": "Na2CaV4O12", "space_group": "P4/nbm", "property": "electric field gradients and quadrupole couplings", "method": {"name": "r²SCAN", "program": "dft", "known_error": "In our tests on 74 crystals, 83 quadrupole couplings of various elements lay typically 10% from the measured ones, and within 25% four times in five, though small ones can be far off."}, "notes": ["The gradients are for atoms at rest. Vzz is the tensor's principal value of largest size. A coupling is the size of eQVzz/h, for the isotope's tabulated quadrupole moment Q (Stone, IAEA, INDC(NDS)-0833, 2021). A site's number counts its element's sites in the structure's order.", "The remaining notes are on the crystal's structure and ground state.", "In a chromate or an alkali metal's vanadate, the gap in r²SCAN can be too wide, as four were by 15 to 23% in our tests."], "caution": "Some of these results are doubtful; see the notes after them.", "structure": {"origin_choice": 2, "cell": {"a": 10.351, "c": 4.943}, "sites": [["Na", "4e", 0, 0, 0], ["Ca", "2a", 0.25, 0.25, 0], ["V", "8l", 0.527, 0.25, 0.5], ["O", "8m", 0.1291, 0.8709, 0.3502], ["O", "16n", 0.0604, 0.1834, 0.2594]], "relaxed_in": "r²SCAN", "starting_structure": "a calculated one from the Materials Project"}, "values": {"sites": {"Na": {"Vzz_1e21_V_per_m2": 0.9, "asymmetry": 0.38, "Vzz_axis": "towards a neighbouring O", "isotope": "23Na", "quadrupole_coupling_size_MHz": 2.28, "highest_NQR_line_MHz": 1.16}, "Ca": {"Vzz_1e21_V_per_m2": 1.38, "asymmetry": 0.0, "isotope": "43Ca", "quadrupole_coupling_size_MHz": 1.36, "highest_NQR_line_MHz": 0.292}, "V": {"Vzz_1e21_V_per_m2": -5.13, "asymmetry": 0.38, "isotope": "51V", "quadrupole_coupling_size_MHz": 6.45, "highest_NQR_line_MHz": 1.36}, "O1": {"Vzz_1e21_V_per_m2": 3.62, "asymmetry": 0.81, "isotope": "17O", "quadrupole_coupling_size_MHz": 2.24, "highest_NQR_line_MHz": 0.611}, "O2": {"Vzz_1e21_V_per_m2": -2.61, "asymmetry": 0.1, "isotope": "17O", "quadrupole_coupling_size_MHz": 1.61, "highest_NQR_line_MHz": 0.483}}}, "ground_state": {"method": "r²SCAN", "program": "dft", "energy_above_hull_meV_per_atom": 0, "magnetic_order": "none"}, "notes_on_the_results": {"notes": ["Where the asymmetry is near 1, Vzz's sign and axis say little."]}, "run_times": {"this_property": ["r²SCAN single point with electric field gradients (38 atoms, 72 k-points): 10 s on 16 vCPUs (AMD EPYC)."]}}